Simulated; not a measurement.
{"formula": "Cu2In2O5", "space_group": "Pna2_1", "property": "Raman spectrum", "method": {"name": "harmonic modes at Γ, from force constants by displacements in r²SCAN", "program": "The DFT code, with our own scripts for the modes and their symmetries", "known_error": "In our tests on 11 magnets with a gap, ten of them with a U, half of 62 measured Raman lines were met within 1.2%, and nine in ten within 3.8%."}, "notes": ["Only a few kinds of bond are examined in naming a mode's motion, so it may also stretch others.", "Scattering by magnons is left out.", "The remaining notes are on the crystal's structure and ground state.", "r²SCAN can choose the wrong magnetic order, or give one to a crystal that really has none."], "caution": "The crystal's structure or ground state is in some doubt; see the notes after the results.", "values": {"lines_allowed_by_symmetry": 105, "strongest_line_cm-1": null, "strongest_line_percent_of_area": null, "strongest_line_efficiency_1e-9_per_cm_per_sr": null, "total_efficiency_1e-9_per_cm_per_sr": null, "lines": [{"frequency_cm-1": 67, "symmetry": "A2", "kinetic_energy_and_motion": "In 53%, Cu 34%"}, {"frequency_cm-1": 69, "symmetry": "A1", "kinetic_energy_and_motion": "In 64%, Cu 19%, O 16%"}, {"frequency_cm-1": 70, "symmetry": "B1", "kinetic_energy_and_motion": "In 64%, Cu 20%, O 16%"}, {"frequency_cm-1": 74, "symmetry": "A2", "kinetic_energy_and_motion": "In 76%, O 17%"}, {"frequency_cm-1": 81, "symmetry": "A1", "kinetic_energy_and_motion": "In 42%, Cu 41%, O 18%"}, {"frequency_cm-1": 88, "symmetry": "B1", "kinetic_energy_and_motion": "In 74%"}, {"frequency_cm-1": 91, "symmetry": "B2", "kinetic_energy_and_motion": "In 62%, Cu 25%"}, {"frequency_cm-1": 93, "symmetry": "A2", "kinetic_energy_and_motion": "In 60%, Cu 27%"}, {"frequency_cm-1": 93, "symmetry": "A1", "kinetic_energy_and_motion": "In 75%"}, {"frequency_cm-1": 95, "symmetry": "A1", "kinetic_energy_and_motion": "In 64%, Cu 20%, O 16%"}, {"frequency_cm-1": 100, "symmetry": "B2", "kinetic_energy_and_motion": "In 78%"}, {"frequency_cm-1": 109, "symmetry": "A2", "kinetic_energy_and_motion": "In 78%"}, {"frequency_cm-1": 110, "symmetry": "B2", "kinetic_energy_and_motion": "In 73%, Cu 16%"}, {"frequency_cm-1": 118, "symmetry": "B1", "kinetic_energy_and_motion": "Cu 81%"}, {"frequency_cm-1": 118, "symmetry": "A1", "kinetic_energy_and_motion": "Cu 82%"}, {"frequency_cm-1": 121, "symmetry": "B2", "kinetic_energy_and_motion": "Cu 84%"}, {"frequency_cm-1": 121, "symmetry": "A2", "kinetic_energy_and_motion": "Cu 93%"}, {"frequency_cm-1": 132, "symmetry": "A2", "kinetic_energy_and_motion": "In 51%, Cu 35%"}, {"frequency_cm-1": 132, "symmetry": "B2", "kinetic_energy_and_motion": "In 53%, Cu 34%"}, {"frequency_cm-1": 132, "symmetry": "B1", "kinetic_energy_and_motion": "Cu 71%, In 26%"}, {"frequency_cm-1": 137, "symmetry": "A1", "kinetic_energy_and_motion": "Cu 74%, In 24%"}, {"frequency_cm-1": 145, "symmetry": "B1", "kinetic_energy_and_motion": "In 53%, Cu 32%"}, {"frequency_cm-1": 148, "symmetry": "B2", "kinetic_energy_and_motion": "Cu 65%, In 32%"}, {"frequency_cm-1": 148, "symmetry": "A1", "kinetic_energy_and_motion": "In 58%, Cu 33%"}, {"frequency_cm-1": 150, "symmetry": "A2", "kinetic_energy_and_motion": "Cu 56%, In 41%"}, {"frequency_cm-1": 156, "symmetry": "B1", "kinetic_energy_and_motion": "In 81%"}, {"frequency_cm-1": 168, "symmetry": "A2", "kinetic_energy_and_motion": "In 46%, Cu 39%"}, {"frequency_cm-1": 170, "symmetry": "B2", "kinetic_energy_and_motion": "In 48%, Cu 40%"}, {"frequency_cm-1": 176, "symmetry": "B1", "kinetic_energy_and_motion": "In 75%, Cu 17%"}, {"frequency_cm-1": 183, "symmetry": "B1", "kinetic_energy_and_motion": "In 49%, Cu 42%"}, {"frequency_cm-1": 193, "symmetry": "B2", "kinetic_energy_and_motion": "Cu 48%, In 31%, O 21%"}, {"frequency_cm-1": 195, "symmetry": "A2", "kinetic_energy_and_motion": "Cu 52%, In 29%, O 20%"}, {"frequency_cm-1": 210, "symmetry": "B1", "kinetic_energy_and_motion": "Cu 55%, In 32%"}, {"frequency_cm-1": 212, "symmetry": "B2", "kinetic_energy_and_motion": "In 58%, Cu 30%"}, {"frequency_cm-1": 213, "symmetry": "A2", "kinetic_energy_and_motion": "In 62%, Cu 27%"}, {"frequency_cm-1": 214, "symmetry": "B1", "kinetic_energy_and_motion": "Cu 77%, O 19%"}, {"frequency_cm-1": 219, "symmetry": "A1", "kinetic_energy_and_motion": "Cu 45%, In 42%"}, {"frequency_cm-1": 236, "symmetry": "A1", "kinetic_energy_and_motion": "In 67%, Cu 26%"}, {"frequency_cm-1": 237, "symmetry": "A1", "kinetic_energy_and_motion": "Cu 43%, In 40%, O 16%"}, {"frequency_cm-1": 238, "symmetry": "A2", "kinetic_energy_and_motion": "Cu 59%, In 21%, O 20%"}, {"frequency_cm-1": 239, "symmetry": "B2", "kinetic_energy_and_motion": "Cu 60%, O 20%, In 19%"}, {"frequency_cm-1": 259, "symmetry": "A2", "kinetic_energy_and_motion": "Cu 53%, In 29%, O 17%"}, {"frequency_cm-1": 261, "symmetry": "A1", "kinetic_energy_and_motion": "Cu 55%, O 31%"}, {"frequency_cm-1": 261, "symmetry": "B2", "kinetic_energy_and_motion": "Cu 53%, In 32%"}, {"frequency_cm-1": 272, "symmetry": "B1", "kinetic_energy_and_motion": "Cu 48%, O 33%, In 19%"}, {"frequency_cm-1": 309, "symmetry": "A2", "kinetic_energy_and_motion": "O 97%"}, {"frequency_cm-1": 312, "symmetry": "B1", "kinetic_energy_and_motion": "O 95%"}, {"frequency_cm-1": 313, "symmetry": "B2", "kinetic_energy_and_motion": "O 97%"}, {"frequency_cm-1": 315, "symmetry": "A1", "kinetic_energy_and_motion": "O 94%"}, {"frequency_cm-1": 315, "symmetry": "B2", "kinetic_energy_and_motion": "O 97%"}, {"frequency_cm-1": 321, "symmetry": "A2", "kinetic_energy_and_motion": "O 96%"}, {"frequency_cm-1": 331, "symmetry": "A1", "kinetic_energy_and_motion": "O 93%"}, {"frequency_cm-1": 334, "symmetry": "B1", "kinetic_energy_and_motion": "O 93%"}, {"frequency_cm-1": 339, "symmetry": "B1", "kinetic_energy_and_motion": "O 93%; stretches Cu–O"}, {"frequency_cm-1": 346, "symmetry": "B2", "kinetic_energy_and_motion": "O 80%"}, {"frequency_cm-1": 346, "symmetry": "A1", "kinetic_energy_and_motion": "O 85%"}, {"frequency_cm-1": 348, "symmetry": "A2", "kinetic_energy_and_motion": "O 89%; stretches Cu–O"}, {"frequency_cm-1": 352, "symmetry": "A2", "kinetic_energy_and_motion": "O 84%"}, {"frequency_cm-1": 353, "symmetry": "B2", "kinetic_energy_and_motion": "O 97%; stretches Cu–O"}, {"frequency_cm-1": 356, "symmetry": "B1", "kinetic_energy_and_motion": "O 69%, Cu 24%; stretches Cu–O"}, {"frequency_cm-1": 359, "symmetry": "A1", "kinetic_energy_and_motion": "O 75%, Cu 16%"}, {"frequency_cm-1": 361, "symmetry": "A2", "kinetic_energy_and_motion": "O 87%"}, {"frequency_cm-1": 369, "symmetry": "B1", "kinetic_energy_and_motion": "O 88%"}, {"frequency_cm-1": 374, "symmetry": "A1", "kinetic_energy_and_motion": "O 88%"}, {"frequency_cm-1": 375, "symmetry": "B1", "kinetic_energy_and_motion": "O 89%"}, {"frequency_cm-1": 381, "symmetry": "B2", "kinetic_energy_and_motion": "O 87%"}, {"frequency_cm-1": 395, "symmetry": "B2", "kinetic_energy_and_motion": "O 88%"}, {"frequency_cm-1": 404, "symmetry": "A2", "kinetic_energy_and_motion": "O 81%, Cu 16%; stretches Cu–O"}, {"frequency_cm-1": 404, "symmetry": "A1", "kinetic_energy_and_motion": "O 93%; stretches Cu–O"}, {"frequency_cm-1": 406, "symmetry": "B2", "kinetic_energy_and_motion": "O 72%, Cu 27%; stretches Cu–O"}, {"frequency_cm-1": 406, "symmetry": "B1", "kinetic_energy_and_motion": "O 94%"}, {"frequency_cm-1": 410, "symmetry": "A2", "kinetic_energy_and_motion": "O 83%"}, {"frequency_cm-1": 417, "symmetry": "A1", "kinetic_energy_and_motion": "O 77%, Cu 21%; stretches Cu–O"}, {"frequency_cm-1": 421, "symmetry": "A1", "kinetic_energy_and_motion": "O 75%, Cu 23%; stretches Cu–O"}, {"frequency_cm-1": 424, "symmetry": "B2", "kinetic_energy_and_motion": "O 90%"}, {"frequency_cm-1": 426, "symmetry": "A2", "kinetic_energy_and_motion": "O 88%; stretches Cu–O"}, {"frequency_cm-1": 435, "symmetry": "A1", "kinetic_energy_and_motion": "O 87%; stretches Cu–O"}, {"frequency_cm-1": 437, "symmetry": "B1", "kinetic_energy_and_motion": "O 89%; stretches Cu–O"}, {"frequency_cm-1": 445, "symmetry": "A1", "kinetic_energy_and_motion": "O 97%"}, {"frequency_cm-1": 452, "symmetry": "A2", "kinetic_energy_and_motion": "O 85%; stretches Cu–O"}, {"frequency_cm-1": 454, "symmetry": "B2", "kinetic_energy_and_motion": "O 85%; stretches Cu–O"}, {"frequency_cm-1": 460, "symmetry": "B1", "kinetic_energy_and_motion": "O 77%, Cu 21%; stretches Cu–O"}, {"frequency_cm-1": 476, "symmetry": "B2", "kinetic_energy_and_motion": "O 95%; stretches Cu–O"}, {"frequency_cm-1": 477, "symmetry": "A2", "kinetic_energy_and_motion": "O 95%; stretches Cu–O"}, {"frequency_cm-1": 477, "symmetry": "A1", "kinetic_energy_and_motion": "O 80%, Cu 18%; stretches Cu–O"}, {"frequency_cm-1": 478, "symmetry": "B1", "kinetic_energy_and_motion": "O 88%; stretches Cu–O"}, {"frequency_cm-1": 526, "symmetry": "B1", "kinetic_energy_and_motion": "O 93%; stretches Cu–O"}, {"frequency_cm-1": 527, "symmetry": "A2", "kinetic_energy_and_motion": "O 92%; stretches Cu–O"}, {"frequency_cm-1": 528, "symmetry": "B2", "kinetic_energy_and_motion": "O 92%; stretches Cu–O"}, {"frequency_cm-1": 538, "symmetry": "A2", "kinetic_energy_and_motion": "O 95%"}, {"frequency_cm-1": 542, "symmetry": "B2", "kinetic_energy_and_motion": "O 94%"}, {"frequency_cm-1": 546, "symmetry": "A1", "kinetic_energy_and_motion": "O 98%; stretches Cu–O"}, {"frequency_cm-1": 549, "symmetry": "B2", "kinetic_energy_and_motion": "O 90%; stretches Cu–O"}, {"frequency_cm-1": 550, "symmetry": "A1", "kinetic_energy_and_motion": "O 98%; stretches Cu–O"}, {"frequency_cm-1": 553, "symmetry": "A2", "kinetic_energy_and_motion": "O 90%; stretches Cu–O"}, {"frequency_cm-1": 566, "symmetry": "B1", "kinetic_energy_and_motion": "O 92%; stretches Cu–O"}, {"frequency_cm-1": 590, "symmetry": "B1", "kinetic_energy_and_motion": "O 91%; stretches Cu–O"}, {"frequency_cm-1": 604, "symmetry": "A1", "kinetic_energy_and_motion": "O 96%; stretches Cu–O"}, {"frequency_cm-1": 605, "symmetry": "B1", "kinetic_energy_and_motion": "O 93%; stretches Cu–O"}, {"frequency_cm-1": 619, "symmetry": "A1", "kinetic_energy_and_motion": "O 98%"}, {"frequency_cm-1": 623, "symmetry": "B1", "kinetic_energy_and_motion": "O 97%"}, {"frequency_cm-1": 629, "symmetry": "B2", "kinetic_energy_and_motion": "O 93%; stretches Cu–O"}, {"frequency_cm-1": 631, "symmetry": "A2", "kinetic_energy_and_motion": "O 96%; stretches Cu–O"}, {"frequency_cm-1": 633, "symmetry": "A2", "kinetic_energy_and_motion": "O 91%; stretches Cu–O"}, {"frequency_cm-1": 634, "symmetry": "B2", "kinetic_energy_and_motion": "O 94%; stretches Cu–O"}], "optical_modes_by_where_symmetry_allows_them": {"Raman": "27A2", "Raman and infrared": "26A1 + 26B1 + 26B2"}}, "structure": {"cell": {"a": 10.577, "b": 3.296, "c": 12.3}, "sites": [["Cu", "4a", 0.0095, 0.1627, 0], ["Cu", "4a", 0.24, 0.3471, 0.1062], ["In", "4a", 0.0384, 0.291, 0.7181], ["In", "4a", 0.2116, 0.2888, 0.3885], ["O", "4a", 0.071, 0.2112, 0.1503], ["O", "4a", 0.0775, 0.7758, 0.3594], ["O", "4a", 0.1244, 0.1897, 0.5528], ["O", "4a", 0.1724, 0.7915, 0.7467], ["O", "4a", 0.1787, 0.2955, 0.9557]], "relaxed_in": "r²SCAN", "starting_structure": "a measured one from the Crystallography Open Database"}, "ground_state": {"method": "r²SCAN", "program": "dft", "energy_above_hull_meV_per_atom": 25, "magnetic_order": "antiferromagnetic"}, "notes_on_the_results": {"notes": ["The lines' areas aren't calculated. The DFT code gives a magnet's only in a GGA, and in PBEsol without a U this one has no gap, or almost none.", "A separate calculation of its harmonic spectrum, by frozen waves, found no imaginary mode at its own wavevectors.", "The remaining notes are on the crystal's structure and ground state.", "Without a U, the gap in r²SCAN of a compound with moments on an open d shell can be several times too narrow."]}, "run_times": {"this_property": ["r²SCAN finite-difference Γ-point phonons with their ground state (36 atoms, 56 k-points, spin-polarised): 63 min on 16 vCPUs (AMD EPYC).", "PBEsol single point (36 atoms, 24 k-points, spin-polarised): 68 s on 4 vCPUs (Intel Xeon).", "Together these used 17 vCPU-hours."]}}